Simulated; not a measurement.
{"material": "amorphous Sc₂O₃", "defect": "F in place of O", "method": "These results are calculated by density functional theory, in the hybrid HSE06 unless a key names another functional. The film is modelled by 6 periodic cells, with no surface, which were chosen from 11 for a low energy and a wide gap. First the learned potential PET-MAD-S 1.6 quenched them from the melt at about 300 K/ps, with springs to keep hot anions from pairing. r²SCAN then aged each by keeping whichever of over 100 local disturbances lowered it, and r²SCAN+rVV10 relaxed it to zero stress. Plain r²SCAN then relaxed its atoms once more. Each site is a random O atom of a cell. The film only relaxes about the defect, and isn't melted or annealed with it, so an impurity that was there during growth may be bonded otherwise. Our plane-wave PAW DFT code relaxed each charge at fixed volume and spin, first in r²SCAN (500 eV) from distorted starts and from the neighbouring charges' structures, and then in HSE06 (450 eV) from the best of those, at Γ. Spin–orbit coupling and zero-point motion are left out. Charged cells have Kumagai and Oba's correction, and vertical levels that of Gake et al., both in our own code, with the film's dielectric constants from perturbation theory in r²SCAN, at Γ in one to three of its cells.", "known_error": "In our tests, mostly on vacancies, H and main-group guests in oxides and nitrides, a site's thermodynamic level in HSE06 moved by 0.05 eV in VASP at the same structures (root mean square), by 0.2 in a cell four times as large, and by 0.2 with 60% more starts, which moved a mean of six sites by 0.1. Most hardly moved, and a few by 1 eV or more. Those starts moved HSE06's vertical levels by 0.4 eV, and formation energies in both HSE06 and r²SCAN by 0.2, apart from two sites in Si₃N₄. Where we compared them, HSE06's gaps of such cells lay from about 1.5 eV under measured ones (SiO₂ and AlN) to about 1 over (Nb₂O₅), so whether a level near an edge is in a real film's gap isn't settled.", "check_against_measurements": "In HSE06, eleven vertical levels in amorphous oxides were 0.9 eV from measured absorption, photoemission and detrapping energies (root mean square), which misses our bar of 0.6, though an absorption also has the attraction that these leave out. The error in a change was 1.2 eV, against 2.1 for predicting none. HSE06's thermodynamic levels in two silicate glasses failed against redox potentials in melts: under 80% of pairs were in order, and changes were worse than predicting none. A melt compensates each charge and these cells don't, and the errors follow the defect's charge, by about 1 eV for each unit.", "definitions": "A level is the Fermi level at which two relaxed charges are equal in energy, whatever barrier lies between them. A vertical level keeps the atoms of its first charge, and has no attraction between electron and hole. Each method's edges are its own highest filled and lowest empty levels of the same cell with nothing added. They can be tail states, and they and the film's own traps can lie on the miscoordinated atoms that a fast quench leaves. U is the level at which a charge gains an electron less that at which it loses one. It is given only at sites where every carrier is on or beside the defect, so its mean needn't be the difference of the mean levels. A carrier counts as spread if under about half of it lies in a sphere of 15 atoms' volume. So small a cell can't hold a shallow, hydrogen-like state. A state with no unpaired electron is spin-restricted. Each method has its own state of each charge, which is the lowest that it found, except that one with a spread carrier has to be 0.7 eV lower to count, and one with a carrier trapped elsewhere 0.5 eV. Charges that weren't tried can be lower, as the film itself can trap further carriers. A bond is any contact within 0.45 Å of the covalent radii's sum that no third atom bridges at over 80°. Formation energies have the Fermi level at the method's own valence edge, and exchange atoms with F₂ molecules and O₂ molecules. They leave out what the glass itself gained, where undoing the defect shows a gain. An atom's spin or share is that in its Voronoi cell.", "charges_tried": ["+1", "0", "−1"], "site": "4 of 6", "place_angstrom": [4.61, 5.44, 3.57], "bonds_of_the_O_that_was_there_in_r2scan": "Sc at 2.06, Sc at 2.08, Sc at 2.19, Sc at 2.24 Å", "the_host_cells_atoms_by_number_of_bonds_in_r2scan": {"O": {"3": 13, "4": 43, "5": 7}, "Sc": {"5": 8, "6": 32, "7": 2}}, "structure_before_relaxing_made_from_the_r2scan_host": {"lattice_angstrom": [[11.027, -0.122, -0.189], [-0.12, 10.62, 0.17], [-0.19, 0.171, 10.776]], "positions_angstrom": {"O1": [2.89, 3.08, 10.77], "O2": [1.71, 7.63, 6.31], "O3": [9.1, 9.19, 2.52], "O4": [2.95, 7.36, 9.34], "O5": [10.65, 0.15, 7.75], "O6": [8.34, 1.77, 1.38], "O7": [5.42, 10.42, 2.35], "O8": [5.38, 1.63, 0.07], "O9": [8.6, 3.64, 9.01], "O10": [4.48, 5.34, 0.27], "O11": [9.45, 4.36, 0.92], "O12": [4.14, 10.11, 10.25], "O13": [6.62, 3.95, 1.01], "O14": [6.63, 7.41, 5.62], "O15": [5.94, 8.07, 9.3], "O16": [0.76, 5.6, 4.47], "O17": [7.19, 2.51, 3.78], "O18": [2.58, 1.16, 2.16], "O19": [5.64, 10.41, 7.6], "O20": [5.43, 2.51, 8.28], "O21": [4.78, 2.36, 5.37], "O22": [0.58, 3.05, 1.67], "O23": [3.97, 7.84, 4.57], "O24": [7.42, 6.65, 0.58], "O25": [2.36, 10.09, 7.26], "O26": [10.72, 2.45, 6.21], "O27": [9.4, 1.03, 9.89], "O28": [2.3, 2.55, 6.88], "O29": [0.96, 5.65, 10.34], "O30": [1.84, 0.39, 9.85], "O31": [2.12, 5.39, 2.17], "O32": [0.4, 8.61, 9.09], "O33": [4.26, 7.55, 1.46], "O34": [9.73, 8.74, -0.01], "O35": [9.16, 7.34, 4.22], "O36": [3.1, 5.13, 5.84], "O37": [6.96, 10.06, 10.73], "O38": [10.52, 9.24, 5.62], "O39": [3.54, 4.68, 8.58], "O40": [1.35, 8.22, 3.77], "O41": [11.09, 0.06, 1.25], "O42": [9.83, 6.76, 6.66], "O43": [10.41, 6.72, 1.72], "O44": [6.25, 4.98, 9.05], "O45": [6.51, 7.95, 2.59], "O46": [0.88, 5.03, 7.56], "O47": [1.72, 0.42, 4.64], "O48": [4.54, 7.12, 7.3], "O49": [4.6, 2.7, 2.71], "O50": [0.0, 3.03, 9.31], "O51": [5.93, 4.58, 6.08], "O52": [9.88, 0.93, 3.95], "O53": [4.34, 10.42, 4.97], "O54": [9.8, 3.81, 3.63], "O55": [8.12, 8.81, 7.96], "O56": [1.45, 8.19, 0.75], "O57": [7.37, 5.39, 3.35], "O58": [1.94, 3.0, 3.96], "O59": [8.65, 4.44, 6.41], "O60": [9.11, 6.43, 9.35], "O61": [7.87, 1.87, 6.7], "O62": [7.07, 10.08, 5.03], "Sc63": [2.46, 9.35, 9.08], "Sc64": [-0.14, 10.44, 10.15], "Sc65": [5.54, 8.98, 0.95], "Sc66": [8.99, 9.73, 4.45], "Sc67": [4.95, 6.31, 5.55], "Sc68": [5.68, 6.03, 1.89], "Sc69": [2.48, 6.34, 7.51], "Sc70": [3.37, 0.88, 0.34], "Sc71": [5.64, 3.76, 4.16], "Sc72": [2.7, 3.39, 2.0], "Sc73": [1.22, 3.93, 5.71], "Sc74": [6.25, 1.68, 1.88], "Sc75": [0.05, 4.94, 2.54], "Sc76": [2.6, 6.38, 3.9], "Sc77": [10.13, 2.63, 0.06], "Sc78": [8.93, -0.09, 0.85], "Sc79": [6.15, 0.87, 5.85], "Sc80": [5.58, 9.08, 4.0], "Sc81": [7.86, 8.22, 9.87], "Sc82": [9.63, 1.86, 7.99], "Sc83": [1.66, 4.04, 9.36], "Sc84": [8.2, 3.71, 2.39], "Sc85": [0.03, 7.37, 5.23], "Sc86": [7.08, 3.67, 7.59], "Sc87": [2.77, 6.6, 0.54], "Sc88": [10.04, 8.7, 7.46], "Sc89": [0.25, 8.77, 2.19], "Sc90": [6.23, 8.53, 7.34], "Sc91": [-0.27, 7.25, 10.59], "Sc92": [9.09, 2.5, 4.99], "Sc93": [2.58, 9.24, 5.36], "Sc94": [3.46, 1.41, 4.06], "Sc95": [4.05, 3.46, 6.97], "Sc96": [4.89, 3.71, 10.18], "Sc97": [5.78, 0.57, 9.27], "Sc98": [9.92, 5.15, 7.85], "Sc99": [8.43, 7.24, 2.36], "Sc100": [8.11, 6.07, 5.29], "Sc101": [7.8, 5.11, 10.37], "Sc102": [4.82, 6.47, 9.22], "Sc103": [1.11, 0.87, 6.58], "Sc104": [0.62, 1.41, 3.02], "F105": [4.61, 5.44, 3.57]}}, "gap_in_hse06_ev": 5.51, "gap_in_r2scan_ev": 4.25, "levels": [{"charges": "+1/0", "above_valence_edge_in_hse06_ev": 5.31, "below_conduction_edge_in_hse06_ev": 0.21, "above_valence_edge_in_r2scan_ev": 4.07, "notes_on_hse06": ["Here the spin changes on the atoms beside the F, and hardly on the F itself."]}, {"charges": "0/−1", "above_valence_edge_in_hse06_ev": 4.77, "below_conduction_edge_in_hse06_ev": 0.75, "above_valence_edge_in_r2scan_ev": 4.24, "notes_on_hse06": ["Here a carrier lies mainly on the film's atoms beyond the defect's first neighbours at charge −1, in a trap that the film has anyway or that the defect made."]}, {"charges": "+1/−1", "above_valence_edge_in_hse06_ev": 5.04, "below_conduction_edge_in_hse06_ev": 0.48, "above_valence_edge_in_r2scan_ev": 4.16, "notes_on_hse06": ["Here a carrier lies mainly on the film's atoms beyond the defect's first neighbours at charge −1, in a trap that the film has anyway or that the defect made."]}], "vertical_levels": [{"from_charge": "0", "to_charge": "+1", "above_valence_edge_in_hse06_ev": 4.26, "below_conduction_edge_in_hse06_ev": 1.25}], "states_in_hse06": [{"charge": "+1", "unpaired_electrons": 0, "lowest_of_the_charges_tried_at_fermi_levels": "below 5.04 eV", "formation_energy_in_hse06_ev": -3.97, "formation_energy_in_r2scan_ev": -3.13, "correction_included_in_hse06_ev": 0.07, "bonds_of_the_added_F": "Sc at 2.17, Sc at 2.27, Sc at 2.28, Sc at 2.36 Å", "unpaired_electrons_tried_in_either_method": [0], "starts": {"HSE06": 2, "r²SCAN": 8}, "largest_force_ev_per_angstrom": 0.022, "relaxed_positions_of_atoms_that_moved_over_0.15_angstrom": {"O35": [9.18, 7.02, 4.02], "O38": [10.39, 9.2, 5.53], "O52": [9.94, 1.09, 3.97], "O54": [9.68, 3.92, 3.6], "O57": [7.08, 5.19, 3.38], "Sc66": [8.99, 9.98, 4.42], "Sc68": [5.8, 6.01, 1.77], "Sc76": [2.45, 6.48, 3.95], "Sc77": [10.23, 2.55, 0.13], "Sc92": [9.1, 2.64, 5.03], "Sc99": [8.52, 7.38, 2.23], "Sc100": [8.0, 6.02, 5.17]}}, {"charge": "0", "unpaired_electrons": 1, "carriers": "on or beside the defect", "formation_energy_in_hse06_ev": 1.34, "formation_energy_in_r2scan_ev": 0.94, "bonds_of_the_added_F": "Sc at 2.14, Sc at 2.24, Sc at 2.26, Sc at 2.39 Å", "atoms_with_most_spin": [{"atom": "Sc76", "spin": 0.43, "from_the_added_atom_angstrom": 2.4, "bonds": "O at 2.12, O at 2.12, O at 2.15, O at 2.28, O at 2.35, O at 2.37, F at 2.39 Å"}, {"atom": "Sc67", "spin": 0.26, "from_the_added_atom_angstrom": 2.3, "bonds": "O at 1.95, O at 2.07, O at 2.09, O at 2.10, O at 2.19, F at 2.26 Å"}], "other_minima": [{"uncorrected_energy_over_this_in_hse06_ev": -0.37, "unpaired_electrons": 1, "carriers": "some trapped elsewhere in the film"}, {"uncorrected_energy_over_this_in_hse06_ev": -0.3, "unpaired_electrons": 1, "carriers": "some trapped elsewhere in the film"}], "unpaired_electrons_tried_in_either_method": [1], "starts": {"HSE06": 4, "r²SCAN": 12}, "largest_force_ev_per_angstrom": 0.024, "relaxed_positions_of_atoms_that_moved_over_0.15_angstrom": {"O2": [1.8, 7.48, 6.09], "O9": [8.64, 3.71, 8.85], "O16": [0.62, 5.55, 4.51], "O35": [9.09, 7.18, 4.16], "O40": [1.24, 8.32, 3.76], "O50": [0.05, 2.93, 9.44], "O57": [7.17, 5.27, 3.33], "Sc66": [9.02, 9.89, 4.43], "Sc67": [4.8, 6.36, 5.55], "Sc68": [5.8, 6.02, 1.73], "Sc76": [2.49, 6.44, 4.08], "Sc77": [10.25, 2.51, 0.17], "Sc100": [7.91, 6.03, 5.18]}}, {"charge": "−1", "unpaired_electrons": 0, "carriers": "some trapped elsewhere in the film", "lowest_of_the_charges_tried_at_fermi_levels": "above 5.04 eV", "formation_energy_in_hse06_ev": 6.11, "formation_energy_in_r2scan_ev": 5.18, "correction_included_in_hse06_ev": 0.16, "bonds_of_the_added_F": "Sc at 2.18, Sc at 2.28, Sc at 2.30, Sc at 2.32 Å", "trapped_pairs": [{"what": "a pair of electrons", "mainly_on": [{"atom": "Sc74", "share": 0.26, "from_the_added_atom_angstrom": 4.7, "bonds": "O at 2.07, O at 2.10, O at 2.21, O at 2.23, O at 2.38 Å"}, {"atom": "Sc78", "share": 0.17, "from_the_added_atom_angstrom": 7.1, "bonds": "O at 2.06, O at 2.12, O at 2.12, O at 2.19, O at 2.21, O at 2.29 Å"}, {"atom": "Sc66", "share": 0.11, "from_the_added_atom_angstrom": 6.3, "bonds": "O at 1.97, O at 2.00, O at 2.01, O at 2.06 Å"}]}], "other_minima": [{"uncorrected_energy_over_this_in_hse06_ev": 0.04, "unpaired_electrons": 2}, {"uncorrected_energy_over_this_in_hse06_ev": 0.19, "unpaired_electrons": 2}, {"uncorrected_energy_over_this_in_hse06_ev": 0.31, "unpaired_electrons": 0}, {"uncorrected_energy_over_this_in_hse06_ev": 0.52, "unpaired_electrons": 2}], "unpaired_electrons_tried_in_either_method": [0, 2], "starts": {"HSE06": 5, "r²SCAN": 16}, "largest_force_ev_per_angstrom": 0.043, "relaxed_positions_of_atoms_that_moved_over_0.15_angstrom": {"O3": [9.32, 9.12, 2.63], "O7": [4.86, 10.4, 2.24], "O13": [6.65, 4.07, 0.91], "O14": [6.7, 7.23, 5.68], "O15": [6.08, 7.95, 9.13], "O30": [1.86, 0.35, 10.0], "O35": [9.21, 6.81, 3.97], "O38": [10.22, 9.19, 5.45], "O54": [9.62, 3.92, 3.64], "O55": [8.21, 8.94, 7.97], "O57": [7.02, 5.14, 3.38], "O62": [6.94, 9.88, 5.31], "Sc66": [8.75, 10.01, 4.33], "Sc68": [5.81, 6.0, 1.75], "Sc70": [3.48, 0.81, 0.48], "Sc74": [6.35, 1.37, 1.98], "Sc76": [2.46, 6.46, 3.94], "Sc85": [-0.12, 7.42, 5.15], "Sc90": [6.39, 8.58, 7.21], "Sc99": [8.55, 7.34, 2.23], "Sc100": [8.01, 5.86, 5.12]}}]}